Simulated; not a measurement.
{"formula": "V2CrSi", "space_group": "Ama2", "property": "electric field gradients and quadrupole couplings", "method": {"name": "r²SCAN", "program": "dft", "known_error": "In our tests on 74 crystals, 83 quadrupole couplings of various elements lay typically 10% from the measured ones, and within 25% four times in five, though small ones can be far off."}, "notes": ["The gradients are for atoms at rest. Vzz is the tensor's principal value of largest size. A coupling is the size of eQVzz/h, for the isotope's tabulated quadrupole moment Q (Stone, IAEA, INDC(NDS)-0833, 2021). A site's number counts its element's sites in the structure's order."], "caution": "Some of these results are doubtful; see the notes after them.", "values": {"sites": {"V1": {"Vzz_1e21_V_per_m2": 3.54, "asymmetry": 0.01, "Vzz_axis": "towards a neighbouring V", "isotope": "51V", "quadrupole_coupling_size_MHz": 4.45, "highest_NQR_line_MHz": 0.954}, "V2": {"Vzz_1e21_V_per_m2": 1.58, "asymmetry": 0.18, "Vzz_axis": "at 13° to its shortest bond (to Cr)", "isotope": "51V", "quadrupole_coupling_size_MHz": 1.98, "highest_NQR_line_MHz": 0.423}, "Cr": {"Vzz_1e21_V_per_m2": 2.13, "asymmetry": 0.12, "isotope": "53Cr", "quadrupole_coupling_size_MHz": 7.73, "highest_NQR_line_MHz": 3.87}, "Si": {"Vzz_1e21_V_per_m2": 0.35, "asymmetry": 0.45}}}, "structure": {"cell": {"a": 4.593, "b": 6.521, "c": 6.517}, "sites": [["V", "4a", 0, 0, 0], ["V", "4b", 0.25, 0.1254, 0.3762], ["Cr", "4b", 0.25, 0.3745, 0.1264], ["Si", "4b", 0.25, 0.2499, 0.7505]], "relaxed_in": "r²SCAN", "starting_structure": "a calculated one from the Open Quantum Materials Database"}, "ground_state": {"method": "r²SCAN", "program": "dft", "energy_above_hull_meV_per_atom": 0, "magnetic_order": "none"}, "notes_on_the_results": {"notes": ["By Löwdin's projections, V1's d orbitals hold 4.07 electrons, and dxy + dx²−y² − (dxz + dyz)/2 − dz² is −0.09, with z along the axis of Vzz; V2's d orbitals hold 4.03 electrons, and dxy + dx²−y² − (dxz + dyz)/2 − dz² is +0.03, with z along the axis of Vzz. These counts move charge from anions to cations, so they compare only between sites with like neighbours, and to about 0.03 electron. A positive imbalance makes Vzz more positive, but uneven p orbitals, which aren't counted, often outweigh it.", "At Cr and Si, a coarser mesh of k-points may change the gradient by up to a quarter, or by 0.04 × 10²¹ V/m² where it is small."]}, "run_times": {"this_property": ["r²SCAN single point with electric field gradients, 2 runs (8 atoms): 25 s (1,960 k-points) and 33 s (3,888 k-points) on 16 vCPUs (AMD EPYC).", "r²SCAN single point (8 atoms, 896 k-points): 43 s on 4 vCPUs (AMD EPYC).", "Together these used 18 vCPU-minutes."]}}